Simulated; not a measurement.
{"formula": "MgAg12In3", "space_group": "P4/mmm", "property": "relaxed structure and formation energy", "method": {"name": "r²SCAN", "program": "dft", "known_error": "On alloys and other crystals with few anions or none in our tests, it missed measured formation enthalpies by 0.05 eV per atom and volumes by 1.5% on average. Its competing phases and elements may have used any of our builds. Put on one zero, their energies agreed within 0.13 meV per atom in nine of ten, but about one magnetic run in fifty ended in another state."}, "notes": ["A learned potential took the relaxation's first steps, and DFT finished it. No distortion of lower symmetry was looked for, except any that an order of spins or orbitals brings, so the crystal may be unstable against one.", "The hull is built from a list of measured and predicted phases of these elements, in the same method. Most of those were relaxed by a learned potential and then loosely by DFT, which in a few left the potential's cell as it was.", "In our tests the cohesive energies of 22 transition metals missed by 0.4 eV per atom on average, and a compound carries its elements' errors in proportion.", "The states at the Fermi level are averaged over about 0.1 eV.", "A label such as Ag1 counts that element's sites, in the structure's order.", "The formation energy is relative to hcp Mg, fcc Ag and tetragonal In.", "Our list of phases has no other structure of this formula, so none was compared."], "values": {"formation_energy_eV_per_atom": -0.064, "energy_above_hull_meV_per_atom": 9, "cohesive_energy_eV_per_atom": 2.77, "band_gap_eV": 0.0, "states_at_fermi_level_per_eV_per_atom": 0.28, "unenhanced_sommerfeld_coefficient_mJ_per_K2_per_mol_of_atoms": 0.67, "density_g_per_cm3": 9.52, "volume_Å3_per_atom": 18.12, "magnetic_order": "none", "dimensions_of_bonding": 3, "is_polar": false, "nearest_neighbours_Å": {"Ag–Ag": 2.9, "Mg–Ag": 2.9, "Ag–In": 2.94}, "neighbours": {"Mg": "12 Ag (8 at 2.90 and 4 at 2.97 Å) [cuboctahedron]", "Ag1": "8 Ag at 2.90 Å and 4 Mg at 2.97 Å [cuboctahedron]", "Ag2, Ag3 and Ag5": "8 Ag at 2.95 to 2.97 Å and 4 In at 2.95 to 2.97 Å [cuboctahedron]", "Ag4": "2 Mg at 2.90 Å, 8 Ag (2 at 2.90, 2 at 2.95 and 4 at 2.97 Å) and 2 In at 2.94 Å [cuboctahedron]", "In1 and In2": "12 Ag at 2.94 to 2.97 Å [cuboctahedron]"}, "lowest_mixture_of_other_formulas": [{"formula": "Ag3In", "space_group": "Pmmn", "share_of_atoms": 0.75, "formation_energy_eV_per_atom": -0.054, "structure_is_by_analogy": true}, {"formula": "MgAg3", "space_group": "Cmcm", "share_of_atoms": 0.25, "formation_energy_eV_per_atom": -0.13, "structure_is_by_analogy": true}], "energy_above_that_mixture_meV_per_atom": 9}, "structure": {"cell": {"a": 4.2, "c": 16.438}, "sites": [["Mg", "1a", 0, 0, 0], ["Ag", "1c", 0.5, 0.5, 0], ["Ag", "1d", 0.5, 0.5, 0.5], ["Ag", "2h", 0.5, 0.5, 0.2478], ["Ag", "4i", 0, 0.5, 0.1214], ["Ag", "4i", 0, 0.5, 0.3736], ["In", "1b", 0, 0, 0.5], ["In", "2g", 0, 0, 0.2469]], "relaxed_in": "r²SCAN", "before_relaxation": {"source": "a calculated one from the Alexandria database", "space_group": "P4/mmm", "cell": {"a": 4.202, "c": 16.933}, "sites": [["Mg", "1a", 0, 0, 0], ["Ag", "1c", 0.5, 0.5, 0], ["Ag", "1d", 0.5, 0.5, 0.5], ["Ag", "2h", 0.5, 0.5, 0.2483], ["Ag", "4i", 0, 0.5, 0.1211], ["Ag", "4i", 0, 0.5, 0.3736], ["In", "1b", 0, 0, 0.5], ["In", "2g", 0, 0, 0.2471]]}}, "notes_on_the_results": {"notes": ["The relaxed crystal is itself among the listed phases, one from Alexandria.", "No lower state came from starting with parallel spins."]}, "run_times": {"relaxation_and_ground_state": ["The learned potential PET-MAD, first guess at the structure, which DFT may not use (16 atoms): 14 s on 4 vCPUs (AMD EPYC).", "r²SCAN single point, 4 runs (16 atoms): from 14 s (144 k-points, light settings) to 32 s (32 k-points, spin-polarised) on 4 vCPUs, summing to 91 s.", "r²SCAN single point (16 atoms, 726 k-points): 39 s on 16 vCPUs (Intel Xeon).", "r²SCAN relaxation (16 atoms, 243 k-points, 7 steps): 17 s on 16 vCPUs (AMD EPYC).", "r²SCAN single point with band energies (16 atoms, 196 k-points, bands at 102 k-points): 20 s on 16 vCPUs (Intel Xeon).", "Together these used 27 vCPU-minutes."]}}